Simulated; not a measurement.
{"material": "amorphous SiO₂/largely crystalline HfO₂ with an oxide layer of 50% Ca and 50% Na", "family": "dipole layers between amorphous silica and largely crystalline hafnia", "design": {"dopant": "Na", "codopant": "Ca", "share": 50}, "added_cations_1e14_per_cm2": {"Ca": 3.63, "Na": 3.63}, "method": "Learned potentials made this structure. NEP89 quenched the two films, and PET-MAD relaxed them, and then, with every mass set to 25 u, melted the middle of the stack at 5000 K, held it at 3200 K for 4.5 ps, cooled it to 1400 K in 9 ps and then to 100 K, and relaxed it. r²SCAN at 500 eV (PAW, Γ point, dipole correction) then relaxed it for up to 12 steps, towards 0.12 eV/Å. Atoms tagged 0 stayed where the potentials put them, and those tagged 2 moved as one body. The undoped stacks' and crystalline oxides' values were calculated beforehand in the DFT code, with the same PAW files. A threshold shift is the vacuum step of a blank, which is the same stack with a layer of HfO₂, less this stack's.", "check_against_measurements": "This method missed its check: for six elements, differences between mean shifts were 0.32 V off, where 0.25 was allowed and predicting no change gives 0.44. That supports a large change's direction, and not its size. The other quantities are unchecked. No measured shift was compared for Ca. No measured shift was compared for Na.", "limits": "There is no silicon channel, gate metal or fixed charge, and the layer was put at the interface by hand. The potentials have no explicit long-range electrostatics. PET-MAD's energies favour large dipoles more than r²SCAN's do, so it probably exaggerates differences between layers. The slab's free faces can set its gap. The melt's height is fixed by an assumed volume for each oxide, which the added thickness mostly repeats.", "note": "This is one small glass. Its step scatters from glass to glass by 0.6 to 1.2 V, depending on the layer, so only the mean of many is a prediction. A state's shares are as the DFT code divides it among the atoms, and another division would give other shares.", "zero_of_the_shifts": "The blank only adds HfO₂ to HfO₂, which should shift nothing, yet its vacuum step lies 0.26 ± 0.05 V from that of the stack with no layer, for an unknown cause. So the zero of these shifts is unsure by about that much, and those from the blank were mostly more negative than the measured ones.", "threshold_shift_of_all_cells_V": {"mean": -1.185, "standard_error": 0.087, "cells": 128, "mean_from_the_stack_with_no_layer": -0.92}, "r2SCAN": {"vacuum_step_hafnia_less_silica_eV": -0.809, "slab_gap_eV": 4.002, "highest_filled_state_shares": {"O": 0.94, "Si": 0.04, "Hf": 0.0, "Na": 0.0, "Ca": 0.02}, "lowest_empty_state_shares": {"O": 0.4, "Si": 0.0, "Hf": 0.6, "Na": 0.0, "Ca": 0.0}, "threshold_shift_V": -0.574, "largest_force_left_eV_per_angstrom": 0.072, "dopants": {"Ca": {"effective_coordination_number": 4.81, "oxygen_bond_angstrom": 2.324, "share_of_its_oxygens_on_Si": 0.39, "share_of_its_oxygens_on_Hf": 0.78}, "Na": {"effective_coordination_number": 4.23, "oxygen_bond_angstrom": 2.385, "share_of_its_oxygens_on_Si": 0.53, "share_of_its_oxygens_on_Hf": 0.65}}, "Si_O_Si_bridges": 42, "oxygens_on_one_Si": 12, "O_O_bonds": 0}, "structure_from_the_learned_potentials": {"cell_angstrom": [10.5, 10.5, 28.0], "elements": "O O O O O O O O Si O Si O O O Si O Si O O Si O Si O O Si Si Si O O O Si O O O Si O Si O O O Si O O O O O O O O Si Si Si Si O Si O O O O Si O O Si O Si O Si O O O Si Si Hf O O Hf Hf O O O O Hf O O O O O Hf O Hf O O O O Hf O O Hf O Hf O Hf O O O O O O Hf O O O O Hf Hf Hf O Hf O O Hf O O O Hf O Hf O O O Hf Hf O O Hf O Hf O O O Hf O Hf O O O Na O Ca Na O O Ca Ca Na Ca O Na", "tags": "00101010110110110010100000011110010101010110100010100010111100111010101121212222121221211112112121121212221122221211212211212212212211211112121111111111111111", "positions_angstrom": [[5.346, 7.885, 5.407], [6.791, 5.822, 5.808], [7.78, 3.635, 12.518], [0.037, 2.566, 6.623], [7.631, 2.074, 10.18], [3.437, 4.273, 8.042], [5.566, 3.462, 11.195], [1.665, 0.792, 5.655], [2.254, 6.237, 12.573], [7.066, 10.075, 10.315], [1.586, 2.216, 6.417], [7.366, 4.687, 9.952], [1.197, 9.175, 10.533], [2.336, 8.826, 7.153], [7.965, 0.653, 9.471], [1.794, 3.698, 9.745], [7.77, 0.373, 6.256], [4.191, 5.452, 5.783], [5.055, 0.953, 11.938], [1.474, 7.513, 7.63], [6.794, 8.072, 12.239], [8.383, 5.905, 6.077], [7.542, 0.557, 7.851], [5.347, 9.317, 7.603], [9.937, 8.491, 5.867], [5.214, 8.133, 8.718], [2.143, 9.734, 5.792], [10.404, 3.092, 11.491], [6.496, 7.504, 14.916], [3.883, 8.527, 9.583], [10.4, 10.149, 13.955], [5.153, 6.782, 7.803], [8.458, 3.424, 7.942], [3.071, 2.732, 11.885], [2.932, 2.97, 8.857], [2.024, 7.134, 13.92], [5.375, 6.476, 6.206], [7.001, 9.971, 13.987], [8.534, 5.994, 7.702], [2.926, 7.271, 11.508], [9.028, 3.075, 6.444], [8.975, 8.323, 10.675], [9.953, 4.932, 9.6], [8.937, 9.77, 5.957], [1.079, 5.442, 11.754], [9.098, 7.178, 5.33], [3.725, 9.862, 5.351], [1.899, 6.135, 6.85], [9.53, 0.186, 9.78], [8.52, 4.809, 8.813], [6.246, 8.536, 13.719], [2.922, 4.879, 6.611], [5.168, 9.394, 5.975], [10.449, 7.977, 7.321], [10.102, 9.542, 10.822], [0.84, 8.941, 5.088], [6.433, 7.717, 9.708], [1.902, 3.41, 14.305], [10.014, 9.963, 12.38], [3.165, 3.447, 13.34], [6.382, 10.398, 5.542], [2.355, 1.893, 7.803], [2.429, 8.119, 10.236], [4.08, 2.15, 9.622], [7.352, 8.551, 10.793], [8.192, 1.866, 5.748], [4.466, 2.237, 11.201], [2.261, 3.598, 5.819], [1.749, 7.13, 9.154], [8.988, 4.465, 5.592], [0.537, 4.244, 10.652], [7.222, 3.403, 11.049], [3.819, 2.421, 22.487], [6.792, 9.58, 16.799], [2.53, 4.174, 22.857], [8.191, 0.327, 15.569], [1.154, 4.173, 21.387], [0.032, 9.424, 21.09], [7.811, 5.917, 20.896], [7.806, 9.418, 20.896], [4.523, 2.731, 13.93], [3.816, 9.421, 22.488], [3.997, 7.575, 15.883], [5.285, 5.922, 21.089], [4.97, 7.672, 22.908], [6.581, 4.216, 19.285], [2.558, 9.422, 20.904], [5.254, 4.44, 17.628], [1.177, 4.234, 19.298], [10.483, 4.275, 17.084], [6.054, 2.487, 17.436], [7.776, 7.67, 22.848], [6.582, 0.682, 19.223], [1.406, 5.732, 17.069], [1.153, 7.674, 21.389], [2.066, 9.382, 16.736], [2.525, 0.672, 22.859], [5.625, 7.669, 17.038], [1.726, 7.725, 19.151], [3.822, 5.921, 22.485], [8.578, 1.118, 17.408], [6.405, 4.173, 21.382], [3.577, 1.031, 18.281], [10.216, 7.674, 22.912], [4.972, 4.172, 22.909], [2.528, 7.674, 22.86], [4.545, 9.165, 18.13], [9.787, 1.106, 14.457], [9.064, 9.421, 22.48], [2.562, 5.925, 20.903], [0.034, 2.424, 21.091], [5.28, 9.424, 21.092], [3.513, 3.903, 18.434], [9.066, 2.423, 22.48], [5.347, 0.8, 13.936], [3.032, 9.007, 14.944], [4.968, 0.673, 22.911], [2.152, 2.405, 18.768], [7.774, 0.674, 22.845], [10.215, 0.673, 22.909], [2.596, 9.569, 18.64], [6.682, 7.613, 19.156], [7.777, 4.175, 22.858], [4.325, 6.298, 18.109], [6.398, 0.674, 21.379], [7.808, 2.431, 20.897], [5.336, 0.478, 17.515], [0.037, 5.925, 21.096], [10.219, 4.171, 22.911], [1.282, 0.577, 19.28], [1.151, 0.673, 21.387], [9.066, 5.921, 22.483], [9.55, 9.219, 15.029], [6.773, 5.909, 17.137], [6.4, 7.673, 21.379], [4.247, 0.252, 15.576], [2.5, 5.835, 18.786], [4.868, 4.596, 15.764], [6.874, 1.722, 14.934], [2.56, 2.42, 20.905], [7.939, 6.016, 18.78], [5.282, 2.424, 21.091], [7.651, 2.428, 18.69], [8.94, 4.086, 18.356], [9.505, 4.558, 15.45], [1.505, 10.085, 14.106], [8.584, 6.815, 15.483], [9.184, 7.256, 17.995], [6.49, 3.927, 14.415], [1.886, 1.436, 15.488], [3.394, 5.098, 13.037], [1.036, 2.616, 17.134], [9.998, 3.267, 13.572], [2.957, 5.589, 15.389], [0.455, 7.87, 16.888], [8.205, 9.344, 18.699], [4.697, 9.13, 13.615], [5.123, 5.326, 9.813]]}, "structure_after_r2SCAN": {"cell_angstrom": [10.5, 10.5, 28.0], "elements": "O O O O O O O O Si O Si O O O Si O Si O O Si O Si O O Si Si Si O O O Si O O O Si O Si O O O Si O O O O O O O O Si Si Si Si O Si O O O O Si O O Si O Si O Si O O O Si Si Hf O O Hf Hf O O O O Hf O O O O O Hf O Hf O O O O Hf O O Hf O Hf O Hf O O O O O O Hf O O O O Hf Hf Hf O Hf O O Hf O O O Hf O Hf O O O Hf Hf O O Hf O Hf O O O Hf O Hf O O O Na O Ca Na O O Ca Ca Na Ca O Na", "tags": "00101010110110110010100000011110010101010110100010100010111100111010101121212222121221211112112121121212221122221211212211212212212211211112121111111111111111", "positions_angstrom": [[5.346, 7.885, 5.407], [6.791, 5.822, 5.808], [7.759, 3.598, 12.509], [0.037, 2.566, 6.623], [7.629, 2.048, 10.171], [3.437, 4.273, 8.042], [5.564, 3.43, 11.162], [1.665, 0.792, 5.655], [2.215, 6.176, 12.497], [7.11, 10.046, 10.321], [1.586, 2.216, 6.417], [7.376, 4.672, 9.956], [1.204, 9.17, 10.51], [2.336, 8.826, 7.153], [7.977, 0.634, 9.461], [1.786, 3.689, 9.726], [7.77, 0.373, 6.256], [4.191, 5.452, 5.783], [5.036, 0.878, 11.815], [1.474, 7.513, 7.63], [6.82, 7.974, 12.164], [8.383, 5.905, 6.077], [7.542, 0.557, 7.851], [5.347, 9.317, 7.603], [9.937, 8.491, 5.867], [5.214, 8.133, 8.718], [2.143, 9.734, 5.792], [10.336, 3.04, 11.384], [6.398, 7.405, 14.803], [3.889, 8.523, 9.583], [10.321, 10.074, 13.867], [5.153, 6.782, 7.803], [8.458, 3.424, 7.942], [3.059, 2.682, 11.802], [2.932, 2.97, 8.857], [1.916, 7.064, 13.827], [5.375, 6.476, 6.206], [6.939, 9.875, 13.881], [8.534, 5.994, 7.702], [2.908, 7.221, 11.467], [9.028, 3.075, 6.444], [9.002, 8.262, 10.568], [9.961, 4.945, 9.56], [8.937, 9.77, 5.957], [1.03, 5.394, 11.703], [9.098, 7.178, 5.33], [3.725, 9.862, 5.351], [1.899, 6.135, 6.85], [9.544, 0.162, 9.717], [8.52, 4.809, 8.813], [6.182, 8.444, 13.606], [2.922, 4.879, 6.611], [5.168, 9.394, 5.975], [10.449, 7.977, 7.321], [10.097, 9.504, 10.751], [0.84, 8.941, 5.088], [6.461, 7.707, 9.65], [1.87, 3.342, 14.199], [9.914, 9.902, 12.3], [3.157, 3.394, 13.26], [6.382, 10.398, 5.542], [2.355, 1.893, 7.803], [2.433, 8.111, 10.223], [4.115, 2.152, 9.556], [7.388, 8.506, 10.742], [8.192, 1.866, 5.748], [4.469, 2.203, 11.142], [2.261, 3.598, 5.819], [1.752, 7.124, 9.146], [8.988, 4.465, 5.592], [0.508, 4.212, 10.605], [7.217, 3.376, 11.034], [3.607, 2.314, 22.306], [6.642, 9.492, 16.661], [2.318, 4.067, 22.676], [8.102, 0.22, 15.469], [0.942, 4.066, 21.206], [-0.18, 9.316, 20.91], [7.599, 5.809, 20.716], [7.594, 9.311, 20.715], [4.511, 2.648, 13.813], [3.604, 9.314, 22.307], [3.892, 7.494, 15.719], [5.073, 5.815, 20.908], [4.758, 7.564, 22.727], [6.376, 4.107, 19.121], [2.346, 9.314, 20.724], [5.045, 4.322, 17.484], [0.952, 4.134, 19.108], [10.301, 4.178, 16.96], [5.895, 2.385, 17.257], [7.564, 7.563, 22.668], [6.373, 0.585, 19.059], [1.211, 5.643, 16.892], [0.941, 7.567, 21.208], [1.936, 9.266, 16.563], [2.313, 0.564, 22.678], [5.484, 7.565, 16.91], [1.529, 7.626, 18.971], [3.61, 5.814, 22.304], [8.441, 0.994, 17.32], [6.193, 4.066, 21.201], [3.376, 0.939, 18.07], [10.004, 7.567, 22.731], [4.76, 4.065, 22.729], [2.316, 7.567, 22.68], [4.372, 9.074, 17.979], [9.711, 1.024, 14.375], [8.852, 9.314, 22.299], [2.35, 5.818, 20.723], [-0.178, 2.316, 20.91], [5.068, 9.316, 20.911], [3.3, 3.8, 18.279], [8.854, 2.315, 22.3], [5.295, 0.718, 13.812], [2.944, 8.921, 14.788], [4.756, 0.565, 22.731], [1.946, 2.291, 18.587], [7.562, 0.567, 22.664], [10.003, 0.565, 22.728], [2.42, 9.471, 18.465], [6.496, 7.498, 18.965], [7.565, 4.067, 22.677], [4.113, 6.189, 17.927], [6.186, 0.566, 21.199], [7.596, 2.323, 20.716], [5.156, 0.376, 17.35], [-0.175, 5.817, 20.915], [10.007, 4.064, 22.73], [1.085, 0.469, 19.099], [0.939, 0.566, 21.206], [8.854, 5.813, 22.302], [9.481, 9.126, 14.927], [6.588, 5.765, 16.973], [6.188, 7.566, 21.198], [4.133, 0.167, 15.409], [2.293, 5.738, 18.614], [4.702, 4.476, 15.62], [6.813, 1.619, 14.831], [2.348, 2.312, 20.724], [7.752, 5.881, 18.606], [5.07, 2.316, 20.91], [7.46, 2.317, 18.534], [8.736, 3.973, 18.203], [9.306, 4.433, 15.326], [1.427, 10.018, 13.96], [8.475, 6.712, 15.315], [9.007, 7.103, 17.807], [6.506, 3.854, 14.444], [1.837, 1.355, 15.355], [3.355, 5.045, 12.952], [0.849, 2.524, 16.945], [9.947, 3.168, 13.477], [2.826, 5.516, 15.296], [0.288, 7.784, 16.689], [8.04, 9.234, 18.548], [4.642, 9.042, 13.465], [5.123, 5.259, 9.731]]}, "run_times": ["melt and quench of 2 cells with the learned potential PET-MAD, 64 runs (158 atoms): 2,185 to 5,118 s each on 4 vCPUs (AMD EPYC, Intel Xeon).", "r²SCAN relaxation, 128 runs (158 atoms): 114 to 1,376 s each on 16 vCPUs (AMD EPYC, Intel Xeon).", "HSE06 single point, 4 runs (158 atoms): 381 to 628 s each on 16 vCPUs (AMD EPYC)."]}